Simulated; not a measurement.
{"subject": "A step of wet etching: the Si–Cl bond of Si(OSiH₃)₂(OH)–Cl, attacked in water by OH⁻, with 3 further water molecules", "context": "The cluster is a free molecule that stands for one site of SiO₂ with leftover Cl, with no lattice to hold it. The etchant is met in TMAH, KOH and ammonia baths. Clusters and etchants are crossed systematically, so this needn't be a workable etch, and one step's rate isn't a film's etch rate.", "cluster_smiles": "O[Si:1](O[SiH3])(O[SiH3])[Cl:2]", "etchant_smiles": "[OH-:3]", "numbered_atoms": "1 is the centre, 2 leaves it, and 3 or an atom like it attacks. Protons on N, O, S and halogens are free to move, so the names are of the starting forms.", "total_charge": -1, "method": {"search": "A learned potential (OrbMol-v2), with a correction for the solvent that we fitted to DFT, searched at random for the complexes, intermediates and saddles, with protons passing directly or by way of the other molecules. It kept only paths on which the named etchant breaks the named bond, though a water may bind the centre too, and which leave the cluster's other bonds whole. So an attack by another of the molecules, on another bond or on a capping group may be faster. Most of that search ran on a quicker network that we taught to copy the potential, which then refined the lowest. All structures are closed shells, so no path by way of radicals, or of the solid's own electrons and holes, was searched.", "structures_and_vibrations": "B3LYP-D4 in PySCF, in a C-PCM continuum of water with SMD's radii (but at least 2 Å for metals), then converged the lowest candidates, followed each saddle downhill to both its ends by relaxations in short steps, and gave the vibrations, by differences of its forces. Its basis is def2-SVP on H to F, and def2-TZVP on heavier atoms without the main groups' f functions, with diffuse functions on N, chalcogens and halogens. Every structure, vibration and energy here is from DFT or beyond. ", "energies": "Final energies are single points by PySCF, in the def2-TZVPD basis with density fitting, in SMD's continuum of water at 25 °C, with SMD18's radii for Br and I and at least 2 Å for each metal. Elements past Kr have def2's scalar-relativistic core potentials, and there is no other relativity, no spin–orbit coupling and no counterpoise correction. The second continuum is C-PCM, with 1.2 times the van der Waals radii (1.32 Å for H, and at least 2.4 Å for metals) and no surface tensions. The values in a vacuum are on the same structures. There most ions with two or more negative charges don't bind their last electrons, which only the basis holds in. CCSD(T) is a composite estimate of its basis limit in a vacuum, with ωB97M-V's solvation energy added: Hartree–Fock in quadruple zeta, MP2's correlation extrapolated from triple and quadruple zeta (both by PySCF), and Psi4's DLPNO-CCSD(T) less its local MP2 in triple zeta, with its normal cut-offs, but for a tight one on pairs and looser ones on triples. The bases are jun-cc-pV(n+d)Z for H, B to F and Al to Cl, cc-pwCVnZ for the d block, and aug-cc-pwCVnZ less its highest diffuse shell for the heavier p block, with core potentials from Cu on. The d block's outer cores and the heavier p block's d shells are correlated, and other cores are frozen. On 14 small reactions of ours, the local approximation was 0.014 eV (0.6% of their mean size) from canonical CCSD(T) on average, and at most 0.04 eV (3%), and bound every complex a little too weakly.", "charges_and_bond_orders": "Charges, Wiberg's bond orders (both in intrinsic atomic orbitals) and frontier levels are ωB97M-V's in SMD. Atoms are numbered by their lines in that point's own structure, and angles are in degrees.", "free_energies": "A free energy adds to each method's energy the zero-point and thermal terms of a rigid rotor and harmonic oscillator, with Grimme's free-rotor entropy for soft modes, at 1 mol/L. Each state is the lowest arrangement that was found for it, with no symmetry number or entropy of conformers, so values are for one bond. Changes of conformer and of hydrogen bonds, the moves of protons away from an intermediate's centre or within the reactants' and products' complexes, and a metal's uptake of water are all taken to be fast.", "barriers_and_rates": "The barrier is the largest rise in free energy along the path, from the separate reactants, their complex, or any intermediate that is reached before that rise's top. B3LYP-D4, with estimated thermal terms, judges which minima off the path are so reached. But where such a minimum seemed deep enough to raise the barrier, and its way in lay within about 30 kJ/mol of that top, ωB97M-V at 25 °C settles it for all methods. Every method's barrier is along the path that is lowest by ωB97M-V, which needn't be its own lowest. Rates are Eyring's, with no tunnelling or recrossing. The continuum is that of pure water at 25 °C at every temperature, which is a rough stand-in for a hot or concentrated bath, and its own entropy is counted in the energy. Bringing molecules together costs a gas's entropy here, so a barrier from the separate reactants probably grows too fast with temperature, by roughly 15 kJ/mol in 100 K, and these rates give no reliable activation energy."}, "known_errors": "These calculations missed their check against measurements, in every method. On 31 measured rates of molecules in water, ωB97M-V's barriers are 13 kJ/mol (17%) off on average, which is over a hundredfold in rate. It orders 49 of 53 clearly different pairs of molecules' rates rightly, but its differences are about as far off as the measured ones are large. Against 19 etch rates of Si, Ge and their compounds, each taken as one site's barrier, it's 27 kJ/mol (30%) off, and orders only 16 of 21 clear pairs rightly, so it doesn't predict selectivities. Its 22 activation energies are 30 kJ/mol (51%) too low on average. No molecule tested an oxidation, fluoride's attack on Si, or any bond of Si or Ge but Si–O, and nothing tested HfO₂, ZrO₂, a low-k film or any III–V compound but AlN. Water's own path also runs in such a bath, so a barrier above water's doesn't mean that this etchant slows the step. In our own tests, three new searches in place of the one, with an earlier and less thorough way of following them up, moved 102 barriers by 4 kJ/mol (6%) on average, 13 of them by over 10, and by at most 26. Converging and vibrating the structures again in a triple-zeta basis on every atom moved 21 smaller cases' barriers by 1.2 kJ/mol (1.4%) on average, and by at most 4. The forces leave out the grid's response. Adding it, on a finer grid, moved 34 structures' free energies by 0.3 kJ/mol on average (0.4% of a typical barrier), and by at most 3.", "separate_reactants": {"about": "The zero of every level is the cluster alone at 1 mol/L, and the etchant together with its waters at 1 mol/L, each in the continuum.", "cluster": {"centre": "Si2", "centre's_charge": 1.8, "centre's_neighbours": [{"atoms": "Si2–Cl3", "group": "Cl, which leaves", "length_ang": 2.073, "bond_order": 0.83, "charge": -0.38, "hydrogen_bonds_accepted": 0}, {"atoms": "Si2–O1", "group": "OH", "length_ang": 1.623, "bond_order": 0.77, "charge": -0.9, "hydrogen_bonds_accepted": 0, "angle_from_the_leaving_atom": 110}, {"atoms": "Si2–O4", "group": "O(Si)", "length_ang": 1.608, "bond_order": 0.74, "charge": -1.02, "hydrogen_bonds_accepted": 0, "angle_from_the_leaving_atom": 108}, {"atoms": "Si2–O6", "group": "O(Si)", "length_ang": 1.605, "bond_order": 0.75, "charge": -1.01, "hydrogen_bonds_accepted": 0, "angle_from_the_leaving_atom": 109}], "highest_filled_eV": -11.177, "lowest_empty_eV": 0.608}, "etchant_with_its_waters": {"molecules": "OH⁻ + 3 H₂O", "highest_filled_eV": -9.85}}, "mechanism": "direct: no adduct of the new group was found to lie on the path", "lowest_path_found": [{"point": "the reactants' complex", "molecules": "Si₃H₆O₃Cl⁻ + 4 H₂O", "free_energy_at_25_C_kJ_per_mol": {"ωB97M-V": -31.2, "PBE0-D3(BJ)": -30.6, "r²SCAN-D4": -32.5, "LC-ωPBE-D3(BJ)": -27.0, "ωB97M-V in C-PCM": -33.1}, "energy_without_thermal_terms_by_ωB97M-V_kJ_per_mol": -99.5, "centre": "Si2", "centre's_charge": 1.73, "centre's_neighbours": [{"atoms": "Si2–Cl7", "group": "Cl, which leaves", "length_ang": 2.107, "bond_order": 0.78, "charge": -0.42, "hydrogen_bonds_accepted": 0}, {"atoms": "Si2–O1", "group": "O", "length_ang": 1.577, "bond_order": 0.96, "charge": -1.04, "hydrogen_bonds_accepted": 3, "angle_from_the_leaving_atom": 110}, {"atoms": "Si2–O3", "group": "O(Si)", "length_ang": 1.63, "bond_order": 0.71, "charge": -1.01, "hydrogen_bonds_accepted": 0, "angle_from_the_leaving_atom": 105}, {"atoms": "Si2–O5", "group": "O(Si)", "length_ang": 1.633, "bond_order": 0.7, "charge": -1.02, "hydrogen_bonds_accepted": 0, "angle_from_the_leaving_atom": 105}]}, {"point": "saddle 1", "what": "Between the two ends of its descents, Si2–O11 forms, Si2–Cl7 breaks, H12 moves from O8 to O1, H23 moves from O10 to O8 and H25 moves from O11 to O10.", "unstable_mode_per_cm": "135i", "that_mode_mostly_changes": ["Si2–O11", "Si2–Cl7"], "free_energy_at_25_C_kJ_per_mol": {"ωB97M-V": 14.8, "PBE0-D3(BJ)": 23.0, "r²SCAN-D4": 15.2, "LC-ωPBE-D3(BJ)": 25.9, "ωB97M-V in C-PCM": 9.6}, "energy_without_thermal_terms_by_ωB97M-V_kJ_per_mol": -63.9, "centre": "Si2", "centre's_charge": 1.74, "centre's_neighbours": [{"atoms": "Si2–Cl7", "group": "Cl, which leaves", "length_ang": 2.339, "bond_order": 0.52, "charge": -0.56, "hydrogen_bonds_accepted": 0}, {"atoms": "Si2–O1", "group": "O", "length_ang": 1.576, "bond_order": 0.99, "charge": -1.07, "hydrogen_bonds_accepted": 2, "angle_from_the_leaving_atom": 97}, {"atoms": "Si2–O3", "group": "O(Si)", "length_ang": 1.64, "bond_order": 0.7, "charge": -1.01, "hydrogen_bonds_accepted": 0, "angle_from_the_leaving_atom": 93}, {"atoms": "Si2–O5", "group": "O(Si)", "length_ang": 1.645, "bond_order": 0.68, "charge": -1.02, "hydrogen_bonds_accepted": 0, "angle_from_the_leaving_atom": 92}, {"atoms": "Si2–O11", "group": "OH₂", "length_ang": 2.139, "bond_order": 0.26, "charge": -0.72, "hydrogen_bonds_accepted": 0, "angle_from_the_leaving_atom": 174}]}, {"point": "the products' complex", "molecules": "Si₃H₈O₄ + Cl⁻ + 3 H₂O", "free_energy_at_25_C_kJ_per_mol": {"ωB97M-V": -115.9, "PBE0-D3(BJ)": -112.7, "r²SCAN-D4": -117.9, "LC-ωPBE-D3(BJ)": -104.8, "ωB97M-V in C-PCM": -129.3}, "energy_without_thermal_terms_by_ωB97M-V_kJ_per_mol": -196.3, "centre": "Si2", "centre's_charge": 1.93, "centre's_neighbours": [{"atoms": "Si2–Cl7", "group": "Cl, which leaves", "length_ang": 4.09, "bond_order": 0, "charge": -0.76, "hydrogen_bonds_accepted": 3}, {"atoms": "Si2–O1", "group": "OH", "length_ang": 1.628, "bond_order": 0.77, "charge": -0.93, "hydrogen_bonds_accepted": 0}, {"atoms": "Si2–O3", "group": "O(Si)", "length_ang": 1.647, "bond_order": 0.68, "charge": -1.02, "hydrogen_bonds_accepted": 1}, {"atoms": "Si2–O5", "group": "O(Si)", "length_ang": 1.62, "bond_order": 0.73, "charge": -1.02, "hydrogen_bonds_accepted": 0}, {"atoms": "Si2–O8", "group": "OH", "length_ang": 1.624, "bond_order": 0.79, "charge": -0.94, "hydrogen_bonds_accepted": 0}], "imaginary_modes_counted_as_real_per_cm": ["11i"]}], "barrier": {"at_25_C_kJ_per_mol": {"ωB97M-V": 46.0, "PBE0-D3(BJ)": 53.6, "r²SCAN-D4": 47.6, "LC-ωPBE-D3(BJ)": 53.0, "ωB97M-V in C-PCM": 42.7}, "range_over_the_methods_kJ_per_mol": 10.9, "that_range_as_percent_of_ωB97M-V's_barrier": 24, "by_ωB97M-V_it_runs": "from the reactants' complex to saddle 1", "its_parts_by_ωB97M-V_kJ_per_mol": {"energy_in_a_vacuum": 64.5, "the_continuum": -28.9, "zero_point_energy": 2.8, "thermal_enthalpy": -4.8, "minus_T_times_entropy": 12.3}, "the_same_rise_by_the_structures'_B3LYP-D4_kJ_per_mol": 56.6}, "rates": [{"celsius": 25, "barrier_by_ωB97M-V_kJ_per_mol": 46.0, "log10_of_the_rate_per_second_with_1_mol_per_L_of_etchant": {"ωB97M-V": 4.7, "PBE0-D3(BJ)": 3.4, "r²SCAN-D4": 4.4, "LC-ωPBE-D3(BJ)": 3.5, "ωB97M-V in C-PCM": 5.3}, "log10_of_the_dilute_rate_constant_from_the_separate_reactants_by_ωB97M-V_L_per_mol_s": "so high that the reactants' meeting would limit it"}, {"celsius": 80, "barrier_by_ωB97M-V_kJ_per_mol": 47.5, "log10_of_the_rate_per_second_with_1_mol_per_L_of_etchant": {"ωB97M-V": 5.8, "PBE0-D3(BJ)": 4.7, "r²SCAN-D4": 5.6, "LC-ωPBE-D3(BJ)": 4.8, "ωB97M-V in C-PCM": 6.3}}], "net_reaction": {"about": "That bond's reaction with the neutral reagent, between separate molecules in the continuum with no explicit water, each at 1 mol/L but for water, which is pure. Against eight measured equilibria, ωB97M-V's net reactions are 28 kJ/mol (109%) too favourable for the four in which HF replaces a borate's OH, and 6 (47%) off on average for the rest.", "smiles": "O + O[Si](Cl)(O[SiH3])O[SiH3] >> Cl + O[Si](O)(O[SiH3])O[SiH3]", "free_energy_at_25_C_kJ_per_mol": {"ωB97M-V": -13.1, "PBE0-D3(BJ)": -7.9, "r²SCAN-D4": -13.4, "LC-ωPBE-D3(BJ)": -10.6, "CCSD(T)": -12.9, "ωB97M-V in C-PCM": -18.8}, "energy_without_thermal_terms_by_ωB97M-V_kJ_per_mol": 1.4}, "starts_in_the_search": 9419, "series": ["Si–Cl, with OH or OSiH₃ on the centre, in which what changes is the number of OSiH₃ groups on the centre", "Si(OSiH₃)₂(OH)–Cl with each etchant"], "structures_ang": {"the separate cluster": ["O 0.997 2.209 1.105", "Si 0.158 0.868 0.740", "Cl -1.193 0.438 2.253", "O 1.122 -0.408 0.574", "Si 1.432 -2.033 0.543", "O -0.663 1.200 -0.598", "Si -1.777 0.829 -1.763", "H 1.624 2.199 1.845", "H 2.869 -2.221 0.836", "H 1.109 -2.557 -0.803", "H 0.603 -2.710 1.566", "H -1.917 2.014 -2.637", "H -3.069 0.507 -1.117", "H -1.295 -0.334 -2.544"], "the reactants' complex": ["O -0.278 -0.020 0.674", "Si 0.776 -1.029 0.079", "O 0.160 -2.439 -0.458", "Si -0.913 -3.660 -0.189", "O 1.661 -0.432 -1.157", "Si 2.276 0.964 -1.787", "Cl 2.179 -1.564 1.558", "O -2.266 -1.003 2.179", "O -0.258 3.729 -0.127", "O -1.694 1.482 -1.038", "O 0.592 2.120 2.021", "H -2.963 -1.245 1.552", "H -0.760 -4.179 1.191", "H -0.622 -4.736 -1.164", "H -2.298 -3.171 -0.385", "H 3.433 0.602 -2.638", "H 2.716 1.868 -0.698", "H 1.246 1.640 -2.610", "H -1.536 -0.632 1.612", "H -0.793 3.022 -0.552", "H 0.115 3.270 0.658", "H -1.182 0.883 -0.426", "H -1.437 1.205 -1.930", "H 1.554 2.034 2.086", "H 0.293 1.292 1.547"], "saddle 1": ["O -0.300 0.812 1.328", "Si 0.701 0.048 0.380", "O 2.119 0.688 -0.140", "Si 3.746 0.511 0.013", "O 0.226 -1.286 -0.458", "Si -0.280 -2.825 -0.185", "Cl 1.753 -1.240 2.026", "O -2.794 0.021 1.231", "O -1.051 3.316 0.925", "O -2.684 0.437 -1.447", "O -0.096 1.138 -1.277", "H -1.824 0.290 1.324", "H 4.360 1.413 -0.993", "H 4.170 -0.880 -0.272", "H 4.214 0.912 1.360", "H -1.091 -2.916 1.054", "H 0.867 -3.759 -0.097", "H -1.125 -3.214 -1.341", "H -2.826 -0.911 1.493", "H -1.026 3.455 -0.033", "H -0.748 2.366 1.044", "H -2.784 -0.402 -1.923", "H -2.823 0.210 -0.489", "H 0.352 0.922 -2.110", "H -1.055 0.892 -1.413"], "the products' complex": ["O 2.053 -0.716 0.224", "Si 0.964 0.365 0.766", "O -0.535 -0.309 0.650", "Si -2.080 -0.026 1.184", "O 1.284 0.671 2.325", "Si 1.410 0.139 3.878", "Cl 2.169 -1.174 -2.826", "O 1.002 1.787 -0.016", "O -1.977 0.372 -2.630", "O -0.724 -1.937 -1.781", "O 0.526 1.541 -2.623", "H 2.131 -0.880 -0.750", "H -2.548 1.297 0.712", "H -2.101 -0.059 2.666", "H -2.936 -1.099 0.635", "H 2.831 -0.152 4.182", "H 0.600 -1.090 4.059", "H 0.914 1.207 4.775", "H 1.081 0.751 -2.812", "H -2.395 0.262 -3.497", "H -1.616 -0.520 -2.399", "H 0.170 -1.792 -2.166", "H -0.639 -1.601 -0.869", "H 0.814 1.765 -1.000", "H -0.399 1.200 -2.686"]}, "run_times": ["search by a learned potential (OrbMol-v2) plus a model of solvation (25 atoms): 544 s on 32 vCPUs (AMD EPYC).", "convergence of saddles, with the descents to their ends, by B3LYP-D4 in C-PCM water, in PySCF, 3 runs (25 atoms): 745 to 967 s each on 8 vCPUs (AMD EPYC, Intel Xeon).", "relaxation of the lowest candidates by B3LYP-D4 in C-PCM water, in PySCF, 4 runs (14 to 25 atoms): 73 to 497 s each on 8 vCPUs (AMD EPYC, Intel Xeon).", "vibrations by B3LYP-D4 in C-PCM water, in PySCF, 5 runs (14 to 25 atoms): 145 to 951 s each on 16 vCPUs (AMD EPYC).", "def2-TZVPD single points in PySCF, in four functionals in SMD water, and in ωB97M-V also in C-PCM and a vacuum, 10 runs (2 to 25 atoms): 9 to 948 s each on 4 vCPUs (AMD EPYC, Intel Xeon).", "search by a learned potential (OrbMol-v2) plus a model of solvation, 3 runs (11 to 15 atoms): 133 to 298 s each on 16 vCPUs (AMD EPYC).", "relaxation of the lowest candidates by B3LYP-D4 in C-PCM water, in PySCF, 4 runs (2 to 15 atoms): 16 to 315 s each on 4 vCPUs (AMD EPYC, Intel Xeon).", "vibrations by B3LYP-D4 in C-PCM water, in PySCF, 3 runs (2 to 11 atoms): 7 to 101 s each on 4 vCPUs (AMD EPYC).", "search by a learned potential (OrbMol-v2) plus a model of solvation, 2 runs (2 to 3 atoms): 9 to 10 s each on 4 vCPUs (AMD EPYC)."]}